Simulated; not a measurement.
{"formula": "CsRbGa2Cl8", "space_group": "R-3", "property": "relaxed structure and formation energy", "method": {"name": "r²SCAN+rVV10", "program": "dft"}, "notes": ["A learned potential took the relaxation's first steps, and DFT finished it. No distortion of lower symmetry was looked for, except any that an order of spins or orbitals brings, so the crystal may be unstable against one.", "The hull is built from a list of measured and predicted phases of these elements, in the same method. Most of those were relaxed by a learned potential and then loosely by DFT, which in a few left the potential's cell as it was.", "A label such as Cl1 counts that element's sites, in the structure's order.", "The formation energy is relative to bcc Cs, bcc Rb, α-Ga and Cl₂ molecules.", "Our list of phases has no other structure of this formula, so none was compared.", "The gap of a halide in r²SCAN+rVV10 is typically 25 to 35% too narrow, by our tests."], "values": {"formation_energy_eV_per_atom": -1.817, "energy_above_hull_meV_per_atom": 8, "cohesive_energy_eV_per_atom": 3.33, "band_gap_eV": 5.31, "gap_is_direct": true, "least_direct_gap_eV": 5.31, "density_g_per_cm3": 2.86, "volume_Å3_per_atom": 31.03, "magnetic_order": "none", "dimensions_of_bonding": 3, "is_polar": false, "nearest_neighbours_Å": {"Ga–Cl": 2.18, "Rb–Cl": 3.31, "Cs–Cl": 3.53}, "neighbours": {"Cs": "12 Cl (6 at 3.53 and 6 at 3.91 Å) [CsCl₁₂ cuboctahedron]", "Rb": "6 Cl at 3.31 Å [RbCl₆ octahedron]", "Ga": "4 Cl at 2.18 Å [GaCl₄ tetrahedron]", "Cl1": "1 Ga at 2.18 Å and 3 Cs at 3.91 Å", "Cl2": "1 Ga at 2.18 Å, 1 Rb at 3.31 Å and 1 Cs at 3.53 Å"}, "lowest_mixture_of_other_formulas": [{"formula": "CsGaCl4", "space_group": "Pnma", "share_of_atoms": 0.5, "formation_energy_eV_per_atom": -1.846, "structure_is_from": "the Materials Project"}, {"formula": "RbGaCl4", "space_group": "Pnma", "share_of_atoms": 0.5, "formation_energy_eV_per_atom": -1.806, "structure_is_from": "the Materials Project"}], "energy_above_that_mixture_meV_per_atom": 8}, "structure": {"cell": {"a": 6.777, "c": 28.083}, "sites": [["Cs", "3a", 0, 0, 0], ["Rb", "3b", 0, 0, 0.5], ["Ga", "6c", 0, 0, 0.2577], ["Cl", "6c", 0, 0, 0.3354], ["Cl", "18f", 0.0002, 0.4085, 0.4356]], "relaxed_in": "r²SCAN+rVV10", "before_relaxation": {"source": "a calculated one from the Alexandria database", "space_group": "R-3", "cell": {"a": 7.019, "c": 30.009}, "sites": [["Cs", "3a", 0, 0, 0], ["Rb", "3b", 0, 0, 0.5], ["Ga", "6c", 0, 0, 0.2559], ["Cl", "6c", 0, 0, 0.3293], ["Cl", "18f", 0.0092, 0.4074, 0.4347]]}}, "notes_on_the_results": {"notes": ["No moments survive from a start with parallel spins.", "The band gap is direct, at Γ."], "on_the_method": {"known_error": "On compounds with a large volume per atom in our tests, it missed measured formation enthalpies by 0.06 eV per atom and volumes by 1.7% on average. Its competing phases and elements may have used any of our builds. Put on one zero, their energies agreed within 0.13 meV per atom in nine of ten, but about one magnetic run in fifty ended in another state."}}, "run_times": {"relaxation_and_ground_state": ["The learned potential PET-MAD, first guess at the structure, which DFT may not use (12 atoms): 9 s on 4 vCPUs (Intel Xeon).", "r²SCAN+rVV10 single point, 2 runs (12 atoms): 7 s (25 k-points, spin-polarised) and 14 s (108 k-points) on 4 vCPUs.", "r²SCAN+rVV10 relaxation (12 atoms, 25 k-points, 6 steps): 4 s on 16 vCPUs (AMD EPYC).", "r²SCAN+rVV10 single point with band energies (12 atoms, 32 k-points, bands at 50 k-points): 13 s on 16 vCPUs (Intel Xeon).", "r²SCAN+rVV10 single point with band energies (12 atoms, 32 k-points, bands at 3 k-points): 10 s on 4 vCPUs (Intel Xeon).", "Together these used 7.2 vCPU-minutes."]}}